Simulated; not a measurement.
{"material": "amorphous SiO₂/largely crystalline HfO₂ with an oxide layer of 75% Sc and 25% Be", "family": "dipole layers between amorphous silica and largely crystalline hafnia", "design": {"dopant": "Be", "codopant": "Sc", "share": 75}, "added_cations_1e14_per_cm2": {"Be": 1.81, "Sc": 5.44}, "method": "Learned potentials made this structure. NEP89 quenched the two films, and PET-MAD relaxed them, and then, with every mass set to 25 u, melted the middle of the stack at 5000 K, held it at 3200 K for 4.5 ps, cooled it to 1400 K in 9 ps and then to 100 K, and relaxed it. r²SCAN at 500 eV (PAW, Γ point, dipole correction) then relaxed it for up to 12 steps, towards 0.12 eV/Å. Atoms tagged 0 stayed where the potentials put them, and those tagged 2 moved as one body. The undoped stacks' and crystalline oxides' values were calculated beforehand in the DFT code, with the same PAW files. A threshold shift is the vacuum step of a blank, which is the same stack with a layer of HfO₂, less this stack's.", "check_against_measurements": "This method missed its check: for six elements, differences between mean shifts were 0.32 V off, where 0.25 was allowed and predicting no change gives 0.44. That supports a large change's direction, and not its size. The other quantities are unchecked. No measured shift was compared for Be. Measured with Sc alone, in other stacks: −0.05 V for a whole film of its oxide, with fixed charge taken out (Adachi et al., ECS Transactions 11(4), 157, 2007).", "limits": "There is no silicon channel, gate metal or fixed charge, and the layer was put at the interface by hand. The potentials have no explicit long-range electrostatics. PET-MAD's energies favour large dipoles more than r²SCAN's do, so it probably exaggerates differences between layers. The slab's free faces can set its gap. The melt's height is fixed by an assumed volume for each oxide, which the added thickness mostly repeats.", "note": "This is one small glass. Its step scatters from glass to glass by 0.6 to 1.2 V, depending on the layer, so only the mean of many is a prediction. A state's shares are as the DFT code divides it among the atoms, and another division would give other shares.", "zero_of_the_shifts": "The blank only adds HfO₂ to HfO₂, which should shift nothing, yet its vacuum step lies 0.26 ± 0.05 V from that of the stack with no layer, for an unknown cause. So the zero of these shifts is unsure by about that much, and those from the blank were mostly more negative than the measured ones. This layer's mean shift is negative from the blank and positive from the stack with no layer, so the calculation doesn't show which way it moves a threshold.", "threshold_shift_of_all_cells_V": {"mean": -0.103, "standard_error": 0.061, "cells": 128, "mean_from_the_stack_with_no_layer": 0.162}, "r2SCAN": {"vacuum_step_hafnia_less_silica_eV": -0.34, "slab_gap_eV": 4.214, "highest_filled_state_shares": {"O": 0.93, "Si": 0.01, "Hf": 0.03, "Be": 0.0, "Sc": 0.03}, "lowest_empty_state_shares": {"O": 0.35, "Si": 0.07, "Hf": 0.07, "Be": 0.0, "Sc": 0.51}, "threshold_shift_V": -0.658, "largest_force_left_eV_per_angstrom": 0.1, "dopants": {"Be": {"effective_coordination_number": 3.45, "oxygen_bond_angstrom": 1.598, "share_of_its_oxygens_on_Si": 0.5, "share_of_its_oxygens_on_Hf": 0.5}, "Sc": {"effective_coordination_number": 4.34, "oxygen_bond_angstrom": 2.033, "share_of_its_oxygens_on_Si": 0.42, "share_of_its_oxygens_on_Hf": 0.71}}, "Si_O_Si_bridges": 41, "oxygens_on_one_Si": 14, "O_O_bonds": 0}, "structure_from_the_learned_potentials": {"cell_angstrom": [10.5, 10.5, 29.0], "elements": "O O Si Si Si Si O Si O O O Si O O O O O O O O Si Si Si Si O O O O O O O Si O O O O O O Si O Si O O O Si Si Si Si O O Si Si Si O O O Si O O O O O O Si Si Si O O O O O O Hf O O O Hf O Hf O O Hf Hf O Hf O O O O Hf O Hf Hf O O O O O O O O O O O O O O O O Hf O O Hf Hf O Hf O O O O Hf Hf Hf O Hf Hf Hf Hf O O O O O O Hf O O O O Hf Hf O O Hf Be Sc Sc Sc O O O O O O O O Sc O Sc O Be Sc O", "tags": "0100001111100111010100100100001000100110110110111110111110110001001100001121112222212221222111221122212121111112122221121212122112112221121121211111111111111111111", "positions_angstrom": [[1.488, 1.186, 7.202], [3.628, 1.559, 9.917], [5.208, 3.607, 6.547], [2.001, 6.512, 8.768], [0.108, 1.765, 7.897], [2.524, 10.424, 6.977], [9.34, 4.311, 9.515], [8.122, 9.408, 12.815], [3.548, 3.339, 12.406], [5.539, 1.726, 15.469], [8.719, 2.768, 11.434], [10.142, 4.735, 8.197], [2.964, 9.984, 8.495], [10.349, 8.972, 10.096], [4.328, 9.657, 10.681], [4.505, 2.919, 17.742], [0.076, 7.246, 5.403], [1.907, 9.078, 11.879], [6.92, 10.474, 6.415], [6.948, 10.126, 13.634], [5.449, 0.636, 6.749], [6.545, 5.991, 6.688], [4.797, 4.333, 12.084], [3.738, 6.014, 6.412], [5.057, 3.62, 8.163], [6.906, 3.994, 9.978], [7.717, 6.801, 5.932], [5.443, 2.107, 6.07], [2.614, 6.814, 5.579], [1.752, 9.341, 6.045], [1.999, 7.206, 10.206], [5.653, 4.68, 9.226], [9.348, 0.839, 7.388], [1.266, 7.563, 7.771], [8.318, 7.385, 10.257], [9.539, 5.99, 7.376], [3.376, 6.123, 7.996], [4.224, 8.285, 12.97], [7.541, 3.902, 11.447], [9.103, 8.836, 6.518], [3.498, 9.458, 12.084], [0.221, 2.029, 9.554], [10.342, 3.314, 7.417], [0.674, 3.948, 11.368], [1.691, 3.695, 15.883], [9.23, 7.217, 6.332], [4.57, 2.897, 16.137], [8.712, 6.817, 11.734], [4.584, 4.823, 10.476], [8.31, 5.276, 11.959], [10.007, 3.218, 10.538], [4.172, 0.146, 9.374], [3.884, 6.765, 13.534], [5.042, 4.384, 15.802], [10.398, 7.011, 11.817], [2.428, 6.307, 13.079], [0.908, 8.115, 11.021], [7.96, 9.428, 8.612], [3.75, 0.242, 13.112], [8.109, 9.839, 11.226], [6.523, 4.466, 6.121], [3.907, 4.44, 5.984], [3.986, 0.092, 6.229], [8.684, 8.962, 9.992], [1.427, 7.761, 6.155], [8.323, 10.082, 7.186], [6.237, 3.582, 12.36], [4.93, 5.692, 12.935], [5.176, 6.732, 6.221], [1.083, 5.178, 8.808], [6.45, 5.825, 8.339], [5.37, 0.556, 8.368], [4.006, 1.857, 19.465], [4.303, 8.57, 18.869], [7.498, 4.222, 21.775], [0.022, 5.815, 17.647], [5.644, 9.785, 18.06], [9.228, 5.515, 19.992], [7.498, 8.003, 23.154], [0.503, 6.756, 21.572], [3.998, 4.228, 21.784], [5.749, 5.338, 22.058], [3.996, 8.006, 23.159], [9.496, 8.031, 19.294], [5.748, 0.094, 22.066], [0.498, 4.227, 21.784], [9.248, 1.457, 23.546], [1.532, 1.496, 11.967], [2.247, 1.462, 23.554], [3.998, 2.758, 23.178], [5.748, 1.459, 23.544], [0.454, 6.548, 19.476], [7.708, 6.822, 19.407], [1.491, 0.499, 14.837], [2.248, 9.154, 23.59], [2.248, 3.906, 23.597], [5.776, 3.006, 19.833], [2.434, 8.508, 16.409], [9.244, 3.902, 23.596], [0.501, 9.481, 21.774], [3.99, 1.509, 21.591], [4.3, 5.886, 17.718], [2.247, 6.712, 23.537], [0.581, 0.126, 18.024], [7.497, 1.504, 21.589], [10.127, 8.549, 16.578], [9.57, 9.714, 13.44], [7.635, 5.557, 17.898], [0.663, 3.234, 17.007], [3.794, 6.717, 19.414], [9.137, 0.322, 19.85], [3.986, 6.757, 21.573], [9.081, 9.662, 18.096], [0.5, 8.004, 23.159], [5.75, 9.15, 23.586], [2.248, 0.1, 22.072], [7.498, 9.477, 21.768], [2.287, 0.228, 19.979], [7.309, 3.041, 17.768], [3.996, 9.481, 21.774], [2.308, 1.797, 13.665], [0.498, 2.757, 23.178], [0.605, 1.667, 19.433], [9.249, 6.707, 23.526], [7.439, 1.831, 19.464], [9.248, 5.338, 22.058], [2.248, 5.344, 22.063], [2.378, 9.619, 18.2], [5.759, 0.383, 19.873], [5.751, 3.904, 23.596], [5.769, 5.903, 19.866], [9.419, 2.793, 19.104], [5.746, 6.71, 23.524], [0.5, 1.509, 21.591], [7.498, 2.755, 23.174], [2.214, 5.539, 19.97], [2.226, 2.736, 19.449], [9.247, 9.147, 23.584], [9.055, 0.473, 16.129], [9.236, 4.151, 17.514], [9.25, 0.094, 22.067], [3.897, 0.457, 17.906], [7.496, 6.75, 21.57], [10.389, 9.971, 15.191], [3.864, 8.219, 15.937], [5.274, 10.419, 14.488], [0.795, 5.282, 13.182], [7.661, 1.942, 16.099], [1.198, 3.514, 14.298], [3.026, 2.632, 15.634], [7.224, 8.502, 18.324], [8.75, 3.46, 15.757], [1.914, 7.855, 19.017], [0.062, 6.277, 14.626], [2.348, 5.167, 16.079], [7.335, 0.52, 17.84], [0.93, 6.871, 16.19], [4.104, 6.881, 15.151], [5.845, 4.482, 18.234], [5.054, 9.254, 16.079], [3.977, 5.546, 16.186], [2.363, 2.708, 10.766], [7.983, 7.762, 12.818]]}, "structure_after_r2SCAN": {"cell_angstrom": [10.5, 10.5, 29.0], "elements": "O O Si Si Si Si O Si O O O Si O O O O O O O O Si Si Si Si O O O O O O O Si O O O O O O Si O Si O O O Si Si Si Si O O Si Si Si O O O Si O O O O O O Si Si Si O O O O O O Hf O O O Hf O Hf O O Hf Hf O Hf O O O O Hf O Hf Hf O O O O O O O O O O O O O O O O Hf O O Hf Hf O Hf O O O O Hf Hf Hf O Hf Hf Hf Hf O O O O O O Hf O O O O Hf Hf O O Hf Be Sc Sc Sc O O O O O O O O Sc O Sc O Be Sc O", "tags": "0100001111100111010100100100001000100110110110111110111110110001001100001121112222212221222111221122212121111112122221121212122112112221121121211111111111111111111", "positions_angstrom": [[1.488, 1.186, 7.202], [3.653, 1.566, 9.906], [5.208, 3.607, 6.547], [2.001, 6.512, 8.768], [0.108, 1.765, 7.897], [2.524, 10.424, 6.977], [9.336, 4.303, 9.507], [8.193, 9.366, 12.86], [3.538, 3.337, 12.377], [5.491, 1.529, 15.36], [8.706, 2.747, 11.421], [10.142, 4.735, 8.197], [2.964, 9.984, 8.495], [10.346, 8.94, 10.065], [4.324, 9.622, 10.654], [4.462, 2.711, 17.612], [0.076, 7.246, 5.403], [1.893, 9.055, 11.866], [6.92, 10.474, 6.415], [7.048, 10.127, 13.697], [5.449, 0.636, 6.749], [6.545, 5.991, 6.688], [4.797, 4.311, 12.065], [3.738, 6.014, 6.412], [5.057, 3.62, 8.163], [6.909, 3.986, 9.962], [7.717, 6.801, 5.932], [5.443, 2.107, 6.07], [2.614, 6.814, 5.579], [1.752, 9.341, 6.045], [2.002, 7.202, 10.2], [5.653, 4.68, 9.226], [9.348, 0.839, 7.388], [1.266, 7.563, 7.771], [8.29, 7.381, 10.258], [9.539, 5.99, 7.376], [3.376, 6.123, 7.996], [4.207, 8.269, 12.973], [7.532, 3.883, 11.437], [9.103, 8.836, 6.518], [3.478, 9.428, 12.046], [0.176, 2.001, 9.539], [10.342, 3.314, 7.417], [0.664, 3.924, 11.334], [1.656, 3.518, 15.818], [9.23, 7.217, 6.332], [4.535, 2.709, 16.011], [8.696, 6.8, 11.729], [4.575, 4.811, 10.458], [8.292, 5.258, 11.942], [9.991, 3.192, 10.524], [4.172, 0.146, 9.374], [3.86, 6.707, 13.459], [4.983, 4.193, 15.634], [10.38, 6.985, 11.788], [2.444, 6.245, 12.917], [0.889, 8.089, 11.014], [7.96, 9.428, 8.612], [3.758, 0.216, 13.036], [8.161, 9.822, 11.269], [6.523, 4.466, 6.121], [3.907, 4.44, 5.984], [3.986, 0.092, 6.229], [8.679, 8.953, 10.001], [1.427, 7.761, 6.155], [8.323, 10.082, 7.186], [6.224, 3.544, 12.328], [4.97, 5.692, 12.875], [5.176, 6.732, 6.221], [1.083, 5.178, 8.808], [6.45, 5.825, 8.339], [5.37, 0.556, 8.368], [3.977, 1.627, 19.335], [4.187, 8.339, 18.759], [7.436, 3.968, 21.638], [-0.065, 5.536, 17.527], [5.576, 9.535, 17.952], [9.168, 5.244, 19.856], [7.437, 7.749, 23.017], [0.442, 6.502, 21.436], [3.937, 3.974, 21.648], [5.687, 5.085, 21.921], [3.935, 7.752, 23.023], [9.43, 7.765, 19.197], [5.687, -0.16, 21.93], [0.437, 3.973, 21.647], [9.186, 1.203, 23.41], [1.55, 1.478, 11.838], [2.186, 1.208, 23.417], [3.936, 2.504, 23.041], [5.687, 1.205, 23.407], [0.38, 6.282, 19.339], [7.655, 6.559, 19.288], [1.452, 0.422, 14.702], [2.187, 8.9, 23.454], [2.187, 3.652, 23.46], [5.742, 2.758, 19.703], [2.288, 8.5, 16.129], [9.183, 3.648, 23.459], [0.44, 9.227, 21.637], [3.929, 1.255, 21.454], [4.301, 5.658, 17.588], [2.185, 6.458, 23.401], [0.543, -0.111, 17.844], [7.435, 1.25, 21.452], [10.048, 8.271, 16.558], [9.655, 9.57, 13.488], [7.587, 5.302, 17.772], [0.63, 3.001, 16.919], [3.736, 6.456, 19.267], [9.088, 0.06, 19.708], [3.925, 6.503, 21.437], [8.984, 9.383, 17.985], [0.439, 7.75, 23.022], [5.689, 8.896, 23.449], [2.187, -0.154, 21.935], [7.437, 9.223, 21.631], [2.176, -0.072, 19.843], [7.264, 2.771, 17.617], [3.935, 9.227, 21.638], [2.271, 1.713, 13.577], [0.436, 2.503, 23.042], [0.549, 1.402, 19.287], [9.188, 6.453, 23.389], [7.393, 1.575, 19.32], [9.187, 5.084, 21.921], [2.186, 5.09, 21.926], [2.324, 9.385, 18.084], [5.693, 0.131, 19.74], [5.69, 3.65, 23.46], [5.71, 5.644, 19.735], [9.357, 2.525, 18.986], [5.685, 6.456, 23.388], [0.438, 1.255, 21.455], [7.437, 2.501, 23.038], [2.157, 5.313, 19.839], [2.181, 2.456, 19.337], [9.185, 8.893, 23.447], [9.065, 0.199, 16.081], [9.171, 3.877, 17.385], [9.188, -0.16, 21.93], [3.842, 0.226, 17.789], [7.435, 6.497, 21.434], [10.505, 9.747, 15.25], [3.737, 8.121, 15.773], [5.255, 10.231, 14.386], [0.812, 5.199, 13.144], [7.641, 1.637, 15.939], [1.164, 3.411, 14.226], [2.984, 2.462, 15.534], [7.14, 8.242, 18.232], [8.728, 3.168, 15.621], [1.829, 7.475, 18.561], [0.093, 6.196, 14.564], [2.314, 4.985, 16.029], [7.245, 0.256, 17.692], [0.915, 6.701, 16.199], [3.999, 6.743, 15.081], [5.821, 4.244, 18.107], [4.975, 9.069, 15.961], [3.938, 5.355, 16.072], [2.389, 2.751, 10.722], [7.965, 7.73, 12.822]]}, "run_times": ["melt and quench of 2 cells with the learned potential PET-MAD, 64 runs (163 atoms): 2,626 to 5,977 s each on 4 vCPUs (AMD EPYC, Intel Xeon).", "r²SCAN relaxation, 128 runs (163 atoms): 97 to 1,027 s each on 16 vCPUs (AMD EPYC, Intel Xeon).", "HSE06 single point, 4 runs (163 atoms): 608 to 987 s each on 16 vCPUs (AMD EPYC, Intel Xeon)."]}